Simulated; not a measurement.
{"conductor": "Mo (bcc)", "grain_boundary": "asymmetric 48.9° boundary (1 -4 0)/(-10 -2 7) (Σ51)", "guest": "C", "series": ["One C atom in each repeat of the asymmetric 48.9° boundary (1 -4 0)/(-10 -2 7) (Σ51) of Mo (bcc)"], "method_of_the_energies": "Plane-wave PAW DFT in our DFT code, at 0 K, without vibrations or spin–orbit coupling. The periodic cell has 257 atoms, and two boundaries about 17 Å apart, which an inversion makes alike. r²SCAN relaxed its atoms (to 0.015 eV/Å, on a coarser mesh, and without the program's test for saddles) and its third vector. The energies are single points on a mesh of 16 k-points in the whole zone, in a single layer along the normal, with a Gaussian smearing of 0.15 eV extrapolated to none, and with the search for lower electronic states on. Those in PBEsol and RPBE are on r²SCAN's structures, scaled evenly to each method's own bulk volume. The plane waves fade out smoothly around 540 eV in r²SCAN, 510 eV in PBEsol and 510 eV in RPBE. The segregation energy is the cost of moving the guest to the boundary from the perfect crystal, so a negative one favours the boundary. In the perfect crystal the guest has the lowest of 2 forms that r²SCAN relaxed, in holes that a learned potential proposed or in an atom's place. That cell is fixed, and has 144 sites and 64 k-points. Any of the host's atoms that are gained or lost count at the bulk's energy. The clean boundary has the same cutoffs and k-points.", "method_of_the_resistance": "Landauer transmission at zero bias between two semi-infinite perfect crystals, from plane-wave PAW DFT in our DFT code, in r²SCAN, PBEsol and LAK (the meta-GGA of Lebeda, Aschebrock and Kümmel), all on one structure. The junction's potential comes from a slab of 364 atoms, with about 15 Å or more of each crystal, k-points that span 38 Å or more, a Gaussian smearing of 0.1 eV and no search for lower electronic states. Each crystal's potential comes from a bulk run of its own. The plane waves fade out smoothly around 540 eV in r²SCAN, 510 eV in PBEsol and 570 eV in LAK. The conductance per area, G, is averaged over the electrons' energies at 300 K, with the atoms at rest, and is summed over 42 inequivalent k-points in r²SCAN, on a fixed mesh of 10×8. With G₁ and G₂ the perfect crystals' ballistic conductances, the specific resistance is 1/G − (1/G₁ + 1/G₂)/2, a formula that takes the arriving electrons' directions to be randomised. 1 fΩ m² is 10⁻¹⁵ Ω m². The junction is one boundary of the periodic cell, cut midway to the next on each side, and not relaxed again. The program's second, refined self-consistent run was left out.", "structure_found_by": "The clean boundary is the lowest that r²SCAN relaxed after a search on learned potentials. The learned potential PET-MAD relaxed one C atom in each of 209 of the boundary's holes, which gave 123 unlike sites that lie within 4 Å of its plane and beside a disturbed atom. This series takes that potential's three lowest, and others spread evenly over its ranks. This one was number 64 from the lowest, and r²SCAN relaxed it, with no annealing. The guests repeat with the cell.", "tests": "For three lone O and C atoms at such boundaries in Ru and Cu, finer meshes at the boundary changed the segregation energy by at most 0.025 eV (2.5%). A finer sum over k-points, with 15 Å of each crystal in place of 11, changed the added resistance by at most 3% of itself. Thicker grains weren't tested with a guest. Without one, grains about 1.7 times as thick changed the resistance by 7% in MoSi2, by 4% in Cu and by under 2% in seven other conductors. On 15 ordered grain boundaries in 11 conductors, 25 Å of each crystal in the slab changed the resistance by at most 0.5%. As a second code, SIESTA with TBtrans repeated 21 of our smaller general boundaries and faults in PBEsol, on the same structures and by the same formula. Of those, 9 had guests, and all were drawn at random. Our DFT code's whole resistance differed from SIESTA's by a median 0.9%, and by at most 19%.", "lab_check": "We found no usable measurement of what a known amount of an impurity adds to a boundary's resistance. On elemental metals' clean boundaries this method missed its lab check, as in earlier studies, since real polycrystals resisted up to several times as much. These energies haven't been compared with measurements.", "geometry": {"chosen": "At random, from the boundaries with unlike planes on the two sides that fit a small periodic cell, are turned by over 15° and lie over 10° from a symmetric one, leaving out those near Σ3 to Σ11. It stands for a general boundary, but isn't a draw from a real film's.", "lower grain": {"plane": "(1 -4 0)", "along_x": "[0 0 -1]"}, "upper grain": {"plane": "(-10 -2 7)", "along_x": "[-1 -2 -2]"}, "disorientation_deg": 48.9, "that_smallest_equivalent_rotation's_axis_from_the_boundary's_normal_deg": 46, "sigma": 51, "largest_strain_of_either_grain_in_the_plane_percent": 0.0, "r²SCAN_lattice_constants_A": [3.151, 3.151, 3.151]}, "guests_per_nm2": 0.81, "segregation_energy_eV": {"r²SCAN": -0.96, "PBEsol": -0.91, "RPBE": -0.85}, "resistance": {"r²SCAN": {"specific_resistance_fOhm_m2": 1.06, "conductance_per_fOhm_m2": 0.5295, "perfect_crystal's_ballistic_conductance_per_fOhm_m2": {"lower grain": 1.24, "upper grain": 1.18}, "percent_of_channels_reflected": {"lower grain": 57.4, "upper grain": 55.3}, "percent_that_must_reflect_for_want_of_a_channel_at_the_same_wavevector_of_this_cell": {"lower grain": 9.0, "upper grain": 4.0}, "change_in_the_resistance_on_every_other_k_point_percent": 0.1}, "PBEsol": {"specific_resistance_fOhm_m2": 1.02, "conductance_per_fOhm_m2": 0.5508, "perfect_crystal's_ballistic_conductance_per_fOhm_m2": {"lower grain": 1.28, "upper grain": 1.22}, "percent_of_channels_reflected": {"lower grain": 57.1, "upper grain": 54.9}, "percent_that_must_reflect_for_want_of_a_channel_at_the_same_wavevector_of_this_cell": {"lower grain": 9.0, "upper grain": 4.0}, "change_in_the_resistance_on_every_other_k_point_percent": 0.6}, "LAK": {"specific_resistance_fOhm_m2": 1.12, "conductance_per_fOhm_m2": 0.5055, "perfect_crystal's_ballistic_conductance_per_fOhm_m2": {"lower grain": 1.2, "upper grain": 1.14}, "percent_of_channels_reflected": {"lower grain": 57.7, "upper grain": 55.7}, "percent_that_must_reflect_for_want_of_a_channel_at_the_same_wavevector_of_this_cell": {"lower grain": 9.0, "upper grain": 4.0}, "change_in_the_resistance_on_every_other_k_point_percent": 0.0}}, "its_range_across_methods_as_percent_of_their_mean": 9.8, "resistivity_that_one_such_boundary_across_a_line_every_10_nm_would_add_uOhm_cm": {"r²SCAN": 10.6, "PBEsol": 10.2, "LAK": 11.2}, "the_clean_boundary": {"r²SCAN_energy_J_m2": 2.24, "specific_resistance_fOhm_m2": {"r²SCAN": 1.02, "PBEsol": 0.982, "LAK": 1.07}}, "added_resistance": {"fOhm_m2": {"r²SCAN": 0.045, "PBEsol": 0.035, "LAK": 0.056}, "as_percent_of_the_clean": {"r²SCAN": 4.4, "PBEsol": 3.6, "LAK": 5.3}, "agreement": "Every method has the resistance rise.", "fOhm_m2_on_every_other_k_point": {"r²SCAN": 0.039, "PBEsol": 0.03, "LAK": 0.05}}, "the_boundary": {"about": "In r²SCAN, against the perfect crystal with as many atoms. An atom is disturbed if its dozen or so nearest neighbours lie, as a root mean square, over 0.27 Å from their places on either side. Those counts, the distances and the holes are of the host's atoms alone. A guest's neighbours reach to 1.25 times its shortest bond to another element, allowing for the atoms' sizes.", "guests": [{"height_over_the_boundary's_plane_A": 0.5, "neighbours_A": [["Mo", 2.01], ["Mo", 2.01], ["Mo", 2.08], ["Mo", 2.11], ["Mo", 2.33], ["Mo", 2.35]], "Voronoi_volume_A3": 10.0, "Bader_charge_e": -1.47}], "the_guest_in_the_bulk": {"sort": "an added atom", "neighbours_A": [["Mo", 1.95], ["Mo", 1.95], ["Mo", 2.18], ["Mo", 2.18], ["Mo", 2.18], ["Mo", 2.18]], "Voronoi_volume_A3": 9.2, "Bader_charge_e": -1.56}, "farthest_that_a_host_atom_moved_A": 0.38, "with_the_guests": {"repeat's_area_A2": 122.8, "excess_volume_A3_per_A2": 0.29, "disturbed_atoms_per_nm2": 35.0, "thickness_of_their_layer_A": 6.4, "change_in_pairs_within_3.8_A_per_nm2": {"Mo–Mo": -10.6}, "shortest_distances_A": {"Mo–Mo": {"here": 2.44, "in_the_bulk": 2.73}}, "roomiest_hole's_distance_to_its_atoms_A": {"here": 2.25, "in_the_bulk": 1.76}}, "clean": {"repeat's_area_A2": 122.8, "excess_volume_A3_per_A2": 0.25, "disturbed_atoms_per_nm2": 34.2, "thickness_of_their_layer_A": 6.2, "change_in_pairs_within_3.8_A_per_nm2": {"Mo–Mo": -9.0}, "shortest_distances_A": {"Mo–Mo": {"here": 2.43, "in_the_bulk": 2.73}}, "roomiest_hole's_distance_to_its_atoms_A": {"here": 2.2, "in_the_bulk": 1.76}}}, "structure": {"repeat_in_the_plane_A": [[9.4523, 0.0, 0.0], [0.0, 12.991, 0.0]], "lower_crystal": {"fills_the_heights_below_A": 0.0, "vectors_A": [[-3.1508, 0.0, 0.0], [0.0, -12.991, 0.0], [1.5754, -4.9671, 0.3821]], "atoms_A": [["Mo", 5.514, 8.979, -0.191]]}, "atoms_between_A": [["Mo", 3.941, 4.014, 0.18], ["Mo", 7.09, 4.014, 0.184], ["Mo", 0.786, 4.01, 0.19], ["Mo", 8.664, 12.036, 0.569], ["Mo", 2.361, 12.035, 0.578], ["Mo", 5.513, 12.033, 0.58], ["Mo", 0.787, 7.072, 0.944], ["Mo", 3.939, 7.072, 0.958], ["Mo", 7.091, 7.066, 0.966], ["Mo", 2.364, 2.102, 1.33], ["Mo", 5.517, 2.1, 1.34], ["Mo", 8.666, 2.097, 1.345], ["Mo", 3.933, 10.126, 1.715], ["Mo", 0.784, 10.126, 1.717], ["Mo", 7.083, 10.122, 1.729], ["Mo", 2.367, 5.165, 2.081], ["Mo", 5.517, 5.16, 2.104], ["Mo", 8.668, 5.153, 2.117], ["Mo", 3.937, 0.184, 2.483], ["Mo", 7.09, 0.189, 2.486], ["Mo", 0.784, 0.186, 2.495], ["Mo", 8.667, 8.214, 2.866], ["Mo", 2.368, 8.22, 2.876], ["Mo", 5.516, 8.208, 2.891], ["Mo", 3.945, 3.255, 3.229], ["Mo", 7.096, 3.252, 3.236], ["Mo", 0.787, 3.245, 3.247], ["Mo", 8.654, 11.278, 3.615], ["Mo", 5.501, 11.269, 3.645], ["Mo", 2.353, 11.275, 3.649], ["Mo", 0.784, 6.317, 3.979], ["Mo", 3.951, 6.308, 4.017], ["Mo", 7.094, 6.303, 4.047], ["Mo", 2.351, 1.337, 4.374], ["Mo", 5.522, 1.331, 4.378], ["Mo", 8.671, 1.32, 4.416], ["Mo", 0.788, 9.368, 4.755], ["Mo", 3.923, 9.379, 4.764], ["Mo", 7.06, 9.355, 4.773], ["Mo", 2.374, 4.41, 5.056], ["Mo", 5.527, 4.419, 5.164], ["Mo", 8.663, 4.399, 5.182], ["Mo", 7.067, 12.441, 5.542], ["Mo", 3.943, 12.414, 5.549], ["Mo", 0.786, 12.432, 5.564], ["Mo", 2.398, 7.453, 5.91], ["Mo", 8.648, 7.446, 5.917], ["Mo", 5.542, 7.423, 5.993], ["Mo", 3.987, 2.467, 6.202], ["Mo", 7.091, 2.468, 6.217], ["Mo", 0.704, 2.483, 6.325], ["Mo", 8.602, 10.521, 6.531], ["Mo", 5.387, 10.501, 6.701], ["Mo", 2.295, 10.623, 6.807], ["Mo", 0.849, 5.628, 6.941], ["Mo", 3.983, 5.611, 7.11], ["Mo", 7.119, 5.487, 7.178], ["Mo", 2.527, 0.629, 7.38], ["Mo", 5.508, 0.658, 7.531], ["Mo", 8.76, 0.491, 7.574], ["Mo", 0.804, 8.591, 7.714], ["Mo", 3.916, 8.589, 7.744], ["Mo", 2.435, 3.609, 7.824], ["Mo", 7.04, 8.656, 7.872], ["Mo", 5.409, 3.585, 8.135], ["Mo", 6.79, 11.667, 8.422], ["Mo", 7.88, 2.678, 8.732], ["Mo", 8.711, 6.808, 8.939], ["Mo", 9.107, 10.769, 9.054], ["Mo", 0.321, 4.52, 9.279], ["C", 8.875, 8.783, 9.295], ["Mo", 1.014, 1.991, 9.37], ["Mo", 2.629, 6.963, 9.435], ["Mo", 1.677, 12.369, 9.441], ["Mo", 2.255, 9.772, 9.636], ["Mo", 4.241, 12.075, 9.752], ["Mo", 3.758, 1.715, 9.762], ["Mo", 5.362, 6.675, 9.919], ["Mo", 3.26, 4.425, 9.97], ["Mo", 4.886, 9.376, 10.032], ["Mo", 6.351, 1.266, 10.388], ["Mo", 5.883, 4.004, 10.562], ["Mo", 7.409, 8.93, 10.764], ["Mo", 6.905, 11.619, 10.885], ["Mo", 7.816, 6.105, 11.119], ["Mo", 8.956, 0.834, 11.144], ["Mo", 8.433, 3.484, 11.197], ["Mo", 0.574, 8.507, 11.326], ["Mo", 0.115, 11.232, 11.483], ["Mo", 1.076, 5.86, 11.537], ["Mo", 1.638, 3.161, 11.745], ["Mo", 2.195, 0.523, 11.812], ["Mo", 2.749, 10.845, 11.94], ["Mo", 3.242, 8.128, 11.971], ["Mo", 3.73, 5.533, 12.184], ["Mo", 4.274, 2.775, 12.332], ["Mo", 4.776, 0.155, 12.386], ["Mo", 5.302, 10.434, 12.548], ["Mo", 5.795, 7.769, 12.656], ["Mo", 6.325, 5.083, 12.909], ["Mo", 6.874, 2.375, 12.994], ["Mo", 7.401, 12.749, 13.127], ["Mo", 7.945, 10.022, 13.26], ["Mo", 8.46, 7.392, 13.341], ["Mo", 8.998, 4.681, 13.533], ["Mo", 0.069, 2.007, 13.625], ["Mo", 0.606, 12.353, 13.764], ["Mo", 1.137, 9.639, 13.838], ["Mo", 1.626, 7.006, 13.941], ["Mo", 2.161, 4.326, 14.112], ["Mo", 2.692, 1.648, 14.247], ["Mo", 3.223, 11.965, 14.352], ["Mo", 3.731, 9.287, 14.467], ["Mo", 4.245, 6.63, 14.605], ["Mo", 4.778, 3.946, 14.75], ["Mo", 5.303, 1.264, 14.885], ["Mo", 5.828, 11.588, 14.989], ["Mo", 6.35, 8.91, 15.106], ["Mo", 6.883, 6.243, 15.257], ["Mo", 7.412, 3.549, 15.409], ["Mo", 7.942, 0.881, 15.533], ["Mo", 8.466, 11.195, 15.64], ["Mo", 8.995, 8.525, 15.766], ["Mo", 0.066, 5.855, 15.894], ["Mo", 0.59, 3.175, 16.053], ["Mo", 1.12, 0.505, 16.168], ["Mo", 1.637, 10.82, 16.279], ["Mo", 2.162, 8.147, 16.396], ["Mo", 2.685, 5.471, 16.533]], "upper_crystal": {"fills_the_heights_above_A": 16.596, "vectors_A": [[9.4523, 0.0, 0.0], [0.0, 12.991, 0.0], [0.5251, -2.6746, 0.1274]], "atoms_A": [["Mo", 2.685, 5.471, 16.533]]}}, "run_times": ["relaxations of the guest in the boundary's holes, on the learned potential PET-MAD (257 atoms): 922 s on 32 vCPUs (AMD EPYC).", "r²SCAN relaxation of the boundary with its guest, in our DFT code (257 atoms): 25 s on one H200.", "r²SCAN single points of the grains' perfect crystals, in our DFT code, 2 runs (1 atoms): 8 to 14 s each on one H200.", "r²SCAN relaxation of the clean boundary, in our DFT code (255 atoms): 17 s on one H200.", "relaxations of the guest in the perfect crystal's holes, on the learned potential PET-MAD (145 atoms): 44 s on 32 vCPUs (AMD EPYC).", "r²SCAN relaxation of the guest in the perfect crystal, in our DFT code, 2 runs (144 to 145 atoms): 14 to 24 s each on one H200.", "r²SCAN single point of the perfect supercell, in our DFT code, 2 runs (144 atoms): 8 to 79 s each on one H200.", "r²SCAN single point of the guest in the perfect crystal, in our DFT code (145 atoms): 89 s on one H200.", "PBEsol relaxation of the bulk, in our DFT code (1 atoms): 7 s on 16 vCPUs (AMD EPYC).", "PBEsol single point of the guest in the perfect crystal, in our DFT code (145 atoms): 55 s on one H200.", "PBEsol single point of the perfect supercell, in our DFT code (144 atoms): 38 s on one H200.", "RPBE relaxation of the bulk, in our DFT code (1 atoms): 9 s on 16 vCPUs (AMD EPYC).", "RPBE single point of the guest in the perfect crystal, in our DFT code (145 atoms): 60 s on one H100.", "RPBE single point of the perfect supercell, in our DFT code (144 atoms): 38 s on one H200.", "r²SCAN single point of the bicrystal with its guests, in our DFT code (257 atoms): 136 s on one H200.", "PBEsol single point of the bicrystal with its guests, in our DFT code (257 atoms): 76 s on one H200.", "PBEsol single points of the grains' perfect crystals, in our DFT code (1 atoms): 10 s on one H200.", "RPBE single point of the bicrystal with its guests, in our DFT code (257 atoms): 77 s on one H200.", "RPBE single points of the grains' perfect crystals, in our DFT code (1 atoms): 11 s on one H200.", "r²SCAN single point of the bicrystal, in our DFT code (255 atoms): 132 s on one H200.", "PBEsol single point of the bicrystal, in our DFT code (255 atoms): 97 s on one H200.", "RPBE single point of the bicrystal, in our DFT code (255 atoms): 71 s on one H200.", "r²SCAN transmission in our DFT code, 2 runs (363 to 364 atoms): 360 to 380 s each on one H200.", "PBEsol transmission in our DFT code, 2 runs (363 to 364 atoms): 322 to 341 s each on one H200.", "LAK transmission in our DFT code, 2 runs (363 to 364 atoms): 389 to 396 s each on one H200.", "r²SCAN relaxation of the boundary with its guests taken out again, in our DFT code (255 atoms): 22 s on one H200."]}